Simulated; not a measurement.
{"formula": "MgCO3·3H2O", "space_group": "P2_1/c", "property": "electric field gradients and quadrupole couplings", "method": {"name": "r²SCAN+rVV10", "program": "dft", "known_error": "In our tests on 74 crystals, 83 quadrupole couplings of various elements lay typically 10% from the measured ones, and within 25% four times in five, though small ones can be far off."}, "notes": ["The gradients are for atoms at rest. Vzz is the tensor's principal value of largest size. A coupling is the size of eQVzz/h, for the isotope's tabulated quadrupole moment Q (Stone, IAEA, INDC(NDS)-0833, 2021). A site's number counts its element's sites in the structure's order.", "Our tests had no ²H. Where water or a CH₃, NH₃ or NH₄ group turns, a measured coupling is an average, and can be far smaller.", "The remaining notes are on the crystal's structure and ground state.", "The gap in r²SCAN+rVV10 is typically 20 to 30% too narrow, by our tests."], "caution": "Some of these results are doubtful; see the notes after them.", "structure": {"cell": {"a": 7.557, "b": 5.342, "c": 13.88, "beta": 121.47}, "sites": [["Mg", "4e", 0.1099, 0.0785, 0.352], ["H", "4e", 0.1791, 0.6309, 0.0818], ["H", "4e", 0.2838, 0.5804, 0.2122], ["H", "4e", 0.3838, 0.1657, 0.2024], ["H", "4e", 0.3663, 0.1188, 0.085], ["H", "4e", 0.4225, 0.5796, 0.8333], ["H", "4e", 0.4913, 0.1693, 0.3992], ["C", "4e", 0.1794, 0.6278, 0.4125], ["O", "4e", 0.0734, 0.6944, 0.3082], ["O", "4e", 0.153, 0.5689, 0.1398], ["O", "4e", 0.2128, 0.1002, 0.9436], ["O", "4e", 0.2528, 0.6907, 0.9849], ["O", "4e", 0.3685, 0.0877, 0.3363], ["O", "4e", 0.4651, 0.148, 0.1667]], "relaxed_in": "r²SCAN+rVV10", "starting_structure": "a measured one from the Crystallography Open Database"}, "values": {"sites": {"Mg": {"Vzz_1e21_V_per_m2": 0.4, "asymmetry": 0.72, "Vzz_axis": "at 16° to its shortest bond (to O)", "isotope": "25Mg", "quadrupole_coupling_size_MHz": 1.93, "highest_NQR_line_MHz": 0.534}, "H1": {"Vzz_1e21_V_per_m2": 3.37, "asymmetry": 0.14, "isotope": "2H", "quadrupole_coupling_size_MHz": 0.233, "highest_NQR_line_MHz": 0.183}, "H2": {"Vzz_1e21_V_per_m2": 3.54, "asymmetry": 0.13, "isotope": "2H", "quadrupole_coupling_size_MHz": 0.245, "highest_NQR_line_MHz": 0.192}, "H3": {"Vzz_1e21_V_per_m2": 3.77, "asymmetry": 0.1, "isotope": "2H", "quadrupole_coupling_size_MHz": 0.26, "highest_NQR_line_MHz": 0.202}, "H4": {"Vzz_1e21_V_per_m2": 2.94, "asymmetry": 0.12, "isotope": "2H", "quadrupole_coupling_size_MHz": 0.203, "highest_NQR_line_MHz": 0.159}, "H5": {"Vzz_1e21_V_per_m2": 2.94, "asymmetry": 0.11, "isotope": "2H", "quadrupole_coupling_size_MHz": 0.203, "highest_NQR_line_MHz": 0.158}, "H6": {"Vzz_1e21_V_per_m2": 3.32, "asymmetry": 0.11, "isotope": "2H", "quadrupole_coupling_size_MHz": 0.23, "highest_NQR_line_MHz": 0.179}, "C": {"Vzz_1e21_V_per_m2": 2.83, "asymmetry": 0.09}, "O1": {"Vzz_1e21_V_per_m2": 12.6, "asymmetry": 0.64, "isotope": "17O", "quadrupole_coupling_size_MHz": 7.78, "highest_NQR_line_MHz": 2.18}, "O2": {"Vzz_1e21_V_per_m2": -13.9, "asymmetry": 0.76, "isotope": "17O", "quadrupole_coupling_size_MHz": 8.61, "highest_NQR_line_MHz": 2.37}, "O3": {"Vzz_1e21_V_per_m2": 12.0, "asymmetry": 0.71, "isotope": "17O", "quadrupole_coupling_size_MHz": 7.43, "highest_NQR_line_MHz": 2.06}, "O4": {"Vzz_1e21_V_per_m2": 12.1, "asymmetry": 0.76, "isotope": "17O", "quadrupole_coupling_size_MHz": 7.51, "highest_NQR_line_MHz": 2.07}, "O5": {"Vzz_1e21_V_per_m2": -11.8, "asymmetry": 0.83, "isotope": "17O", "quadrupole_coupling_size_MHz": 7.32, "highest_NQR_line_MHz": 1.99}, "O6": {"Vzz_1e21_V_per_m2": -12.9, "asymmetry": 0.81, "isotope": "17O", "quadrupole_coupling_size_MHz": 8.01, "highest_NQR_line_MHz": 2.19}}}, "ground_state": {"method": "r²SCAN+rVV10", "program": "dft", "energy_above_hull_meV_per_atom": 12, "magnetic_order": "none"}, "notes_on_the_results": {"notes": ["Where the asymmetry is near 1, Vzz's sign and axis say little."]}, "run_times": {"this_property": ["r²SCAN+rVV10 single point with electric field gradients (56 atoms, 105 k-points): 18 s on 16 vCPUs (AMD EPYC)."]}}